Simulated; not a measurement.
{"formula": "C4H4Br2O2", "space_group": "Pbca", "property": "Bader charges", "method": {"name": "r²SCAN+rVV10, with Bader's analysis of the density", "program": "our DFT code", "known_error": "In our tests on over 100 crystals, our DFT code's and VASP's mean charges of an element differed by 0.01 e in the median, and by about 0.3 e at most, in perchlorates, where our DFT code's match a calculation with all the electrons."}, "notes": ["Sites are numbered by element in the order of the structure's list, and are given only where an element's atoms differ by 0.05 e or more.", "A Bader charge is not an oxidation state: in a salt it's usually smaller, and in an alloy it also counts how the atoms share the space.", "Our own script averages the atoms' charges, and gives any maximum of the density on a bond between two like atoms of a non-metal or metalloid to those atoms."], "caution": "The crystal's structure or ground state is in some doubt; see the notes after the results.", "structure": {"cell": {"a": 5.365, "b": 17.079, "c": 6.691}, "sites": [["C", "8c", 0.0574, 0.1114, 0.4717], ["C", "8c", 0.1017, 0.0288, 0.5365], ["H", "8c", 0.0286, 0.1142, 0.3107], ["H", "8c", 0.1082, 0.6344, 0.9534], ["O", "8c", 0.2263, 0.5056, 0.6363], ["Br", "8c", 0.1658, 0.6796, 0.5364]], "relaxed_in": "r²SCAN+rVV10", "starting_structure": "a measured one from the Crystallography Open Database"}, "values": {"mean_charges_e": {"C": 0.5, "H": 0.13, "O": -1.16, "Br": -0.11}, "charges_of_unlike_sites_e": {"C1": -0.08, "C2": 1.09}, "mean_basin_volumes_Å3": {"C": 7.6, "H": 5.4, "O": 16.7, "Br": 34.0}}, "ground_state": {"method": "r²SCAN+rVV10", "program": "our DFT code", "energy_above_hull_meV_per_atom": 279, "magnetic_order": "none"}, "notes_on_the_results": {"notes": ["The remaining notes are on the crystal's structure and ground state.", "Its volume ends 8% smaller than in the measured structure from which it began. The calculation leaves out thermal and zero-point expansion.", "In our tests on crystals of molecules, so narrow a gap in r²SCAN+rVV10 was typically 25 to 40% narrower than HSE06's, which may itself be too narrow."]}, "run_times": {"this_property": ["Our DFT code, r²SCAN+rVV10 single point with Bader charges (48 atoms, 72 k-points): 22 s on 16 vCPUs (AMD EPYC)."]}}